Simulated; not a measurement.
{"formula": "La2RhGa4Sn2", "space_group": "I4/mmm", "property": "Mössbauer parameters", "of": {"nucleus": "119Sn"}, "method": {"name": "r²SCAN", "program": "dft", "known_error": "In our tests its isomer shifts missed 27 measured ones by 0.12 mm/s on average, and its splittings were typically a quarter off, and too large for tin(II)."}, "notes": ["The parameters are for atoms at rest. Velocities are for the γ ray of 23.87 keV. The splitting has the sign of eQVzz, for the excited level's tabulated quadrupole moment Q of −132 mb (Stone, IAEA, INDC(NDS)-0833, 2021).", "The isomer shift is against CaSnO₃ or SnO₂, from the density at the nucleus by a straight line that is fitted to the measured shifts of 27 sites. How well it ranks similar crystals hasn't been tested.", "Spin–orbit coupling is left out, which can move the gradients at and beside Sn. In our tests it moved some heavy elements' by next to nothing, and Bi's in Bi₂Se₃ by over half."], "values": {"sites": {"Sn": {"isomer_shift_mm_per_s": 1.94, "quadrupole_splitting_mm_per_s": -0.01}}}, "structure": {"cell": {"a": 6.529, "c": 9.263}, "sites": [["La", "4d", 0, 0.5, 0.25], ["Rh", "2a", 0, 0, 0], ["Ga", "8h", 0.2755, 0.2755, 0], ["Sn", "4e", 0, 0, 0.2869]], "relaxed_in": "r²SCAN", "starting_structure": "a calculated one from the Alexandria database"}, "ground_state": {"method": "r²SCAN", "program": "dft", "energy_above_hull_meV_per_atom": 79, "magnetic_order": "none"}, "notes_on_the_results": {"notes": ["At Sn, a coarser mesh of k-points changes the quadrupole splitting by 0.01 mm/s.", "So its gradient, in 10²¹ V/m², isn't given as a value: Vzz = +0.068 along c (towards a neighbouring Rh) and η = 0.", "By Löwdin's projections, Sn's valence shell holds 1.25 s and 2.57 p electrons, of which the p orbital along the axis of Vzz holds 0.85 electrons, and the two across it 0.86 each on average. These counts move charge from anions to cations, so they compare only between sites with like neighbours, and to about 0.03 electron. In our tests an imbalance of under 0.2 electron followed the gradient poorly. In a few test crystals an s electron was worth about +3.6 mm/s of shift, and a p electron −0.4."]}, "run_times": {"this_property": ["r²SCAN single point with electric field gradients (9 atoms, 2,025 k-points): 15 s on 16 vCPUs (AMD EPYC).", "r²SCAN single point with electric field gradients (9 atoms, 10×10×10 k-mesh): 15 s on 4 vCPUs (AMD EPYC).", "r²SCAN single point (9 atoms, 432 k-points): 14 s on 4 vCPUs (AMD EPYC).", "Together these used 5.9 vCPU-minutes."]}}